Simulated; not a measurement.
{"material": "amorphous Al₄₇Sc₃₀Si₂₃ oxide", "family": "silicate, aluminate and oxynitride glasses", "design": {"Al": 47, "Mg": 0, "Sr": 0, "La": 0, "Y": 0, "Sc": 30, "Ta": 0, "Ti": 0, "nitrogen": 0}, "nominal_atomic_percent": {"Al": 17.97, "Sc": 11.47, "Si": 8.79, "O": 61.76}, "method": "A learned potential (a NEP fitted to r²SCAN) cooled 16 melts of about 401 atoms from 3490 K at 7 K/ps in LAMMPS. Anions were kept from pairing in the melts, and any percentage of N in the name is of the anions. The densities and neighbours are the potential's, at 300 K, over the 16 that stayed amorphous. The mean coordination counts the anions around a cation, which lie within 2.4 Å of Al, 2.75 Å of Sc and 2.1 Å of Si. The neighbours are counted in the same way. The rest are means over small cells, which the potential quenched faster. r²SCAN in the DFT code relaxed the atoms without spin, in a cell whose volume the potential had set, and HSE06 was run on the result. A gap lies between a cell's highest filled and lowest empty levels at Γ, so tail and defect states count. The formation energy is from the elements' crystals and O₂ and N₂ molecules, with no correction. The quench is many orders of magnitude faster than any real melt's, and the glass has no hydrogen or pores, so a deposited film may be denser or lighter. This composition may crystallise or unmix when it is really melted.", "check_against_measurements": {"summary": "This method's density was compared with 56 measurements on bulk silicate, aluminate and oxynitride glasses, of which 23 were new after the potential's last refit. It was 4% low on average and 11% low at worst, in the only glass with Ta, and a change between two glasses was off by 3.7% (root mean square). Only one glass had Ti, and every one with nitrogen also had Mg, Sr, Sc, Y or La. The number density is the same quantity over the known mean mass, so it has the same errors. No deposited film was compared, and nor was any gap, formation energy or coordination number.", "properties": {"density": {"bar": "met", "least_change_taken_as_resolved": "8%"}, "number density": {"bar": "met", "least_change_taken_as_resolved": "8%"}}}, "density_g_per_cm3": {"mean": 3.014, "standard_error": 0.01}, "atoms_per_nm3": {"mean": 81.175, "standard_error": 0.28}, "mean_coordination": {"mean": 4.745, "standard_error": 0.012}, "formation_energy_ev_per_atom": {"mean": -3.235, "standard_error": 0.002}, "r2scan_gap_ev": {"mean": 4.183, "standard_error": 0.096}, "hse06_gap_ev": {"mean": 5.448, "standard_error": 0.073}, "each_glass_density_g_per_cm3": [2.978, 2.981, 2.963, 3.004, 3.077, 3.04, 2.993, 2.991, 3.022, 3.057, 2.981, 2.985, 3.013, 3.107, 3.055, 2.978], "neighbours": {"Al": {"O": {"number": 4.41, "distance_angstrom": 1.817}}, "Sc": {"O": {"number": 5.829, "distance_angstrom": 2.167}}, "Si": {"O": {"number": 4.012, "distance_angstrom": 1.636}}}, "small_cells": {"asked": 6, "relaxed": 6, "with_hse06": 6, "whose_relaxation_ended_early": 0, "with_crystalline_order": 0}, "run_times": ["a learned potential's quench at 7 K/ps in LAMMPS, 4 melts to a run, 4 runs (400 atoms): 3,106 to 4,659 s each on 4 vCPUs (AMD EPYC, Intel Xeon).", "a learned potential's quench of 6 small cells in LAMMPS (81 atoms): 242 s on 4 vCPUs (AMD EPYC).", "r²SCAN relaxation, 6 runs (81 atoms): 39 to 64 s each on 16 vCPUs (Intel Xeon).", "r²SCAN single point, 6 runs (81 atoms): 9 to 17 s each on 16 vCPUs (Intel Xeon).", "HSE06 single point, 6 runs (81 atoms): 10 to 45 s each on 16 vCPUs (AMD EPYC, Intel Xeon)."]}